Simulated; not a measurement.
{"formula": "Mn5Si4O14", "space_group": "P-1", "property": "orbital make-up of the electronic states", "method": {"name": "r²SCAN+U (U = 1.7 eV on Mn), with Löwdin's projections of the states", "program": "our DFT code", "known_error": "In our tests on eleven compounds of Cr to Ni, VASP's U, which acts on other orbitals than our DFT code's, gave the d states 1 to 9 points more of the valence edge, in one made the lowest empty state another band's, and moved the d states' centre up by up to 0.4 eV and the anion's p down by up to 0.6 in the five where those were compared, while another choice of orbitals often changes a share by 10 to 60% of itself."}, "notes": ["Our DFT code projects the states on free atoms' orbitals, made orthogonal by Löwdin's method, and our own script averages over energy, so counts and shares are approximate.", "A shell's centre is the mean energy of the middle 80% of its filled states, over all its element's atoms, and its marks are the means around their 10% and 90% points. Its count includes its share of the bonds, so a formally empty shell has one too.", "What a shell has below the lowest energy that is counted, as in the 2s bands of N, O and F, is left out, so its count can be short.", "Energies are from the valence-band top, and states are counted down to −12 eV. A shell may have gaps between its marks, so its centre is a mean and needn't be a level. Weight in a distant band can pull a mark far out, and the centre too.", "The U lowers the filled states of the shell that it acts on and raises the empty ones, so these figures depend on its size.", "The shares of the highest filled and the lowest empty state are means over any states that are degenerate with them. Those within 0.3 eV can differ, since a flatter band nearby can outweigh that state.", "The rest of the states lies in shells that aren't named, such as most elements' outer s, or in no orbital, as between the atoms. Most metals' empty p shells aren't projected on, so their neighbours' counts and shares take in part of that weight.", "The remaining notes are on the crystal's structure and ground state.", "In our tests on oxides of divalent Mn or Ni, the gap in r²SCAN with a U was mostly too narrow, by up to 1.8 eV.", "r²SCAN+U can choose the wrong magnetic order, or give one to a crystal that really has none."], "caution": "The crystal's structure or ground state is in some doubt; see the notes after the results.", "structure": {"cell": {"a": 7.606, "b": 8.911, "c": 9.451, "alpha": 103.88, "beta": 99.88, "gamma": 104.56}, "sites": [["Mn", "2i", 0.1373, 0.0699, 0.2702], ["Mn", "2i", 0.2139, 0.7293, 0.2358], ["Mn", "2i", 0.2598, 0.3045, 0.6033], ["Mn", "2i", 0.2783, 0.1927, 0.9052], ["Mn", "2i", 0.3678, 0.4321, 0.2204], ["Si", "2i", 0.0737, 0.8095, 0.9267], ["Si", "2i", 0.2025, 0.923, 0.5643], ["Si", "2i", 0.271, 0.5618, 0.9139], ["Si", "2i", 0.404, 0.6789, 0.548], ["O", "2i", 0.0144, 0.1635, 0.4452], ["O", "2i", 0.1313, 0.6524, 0.8461], ["O", "2i", 0.1448, 0.9604, 0.8655], ["O", "2i", 0.1534, 0.2278, 0.1139], ["O", "2i", 0.1528, 0.8534, 0.1095], ["O", "2i", 0.2197, 0.9075, 0.3902], ["O", "2i", 0.2045, 0.3724, 0.8031], ["O", "2i", 0.2406, 0.5614, 0.0822], ["O", "2i", 0.2863, 0.1158, 0.6636], ["O", "2i", 0.3021, 0.6175, 0.3682], ["O", "2i", 0.3388, 0.8278, 0.6322], ["O", "2i", 0.3685, 0.258, 0.4312], ["O", "2i", 0.3647, 0.5305, 0.6216], ["O", "2i", 0.4902, 0.6518, 0.936]], "relaxed_in": "r²SCAN+U (U = 1.7 eV on Mn)", "starting_structure": "a calculated one from the Materials Project"}, "values": {"filled_shells": {"Mn 3d": {"electrons_per_atom": 5.1, "centre_eV": -3.08, "lower_mark_eV": -6.0, "upper_mark_eV": -0.7}, "Si 3p": {"electrons_per_atom": 0.9, "centre_eV": -5.58, "lower_mark_eV": -7.3, "upper_mark_eV": -2.9}, "O 2p": {"electrons_per_atom": 5.2, "centre_eV": -4.05, "lower_mark_eV": -7.0, "upper_mark_eV": -1.6}}, "shares_within_0.3_eV_of_the_valence_band_top_percent": {"Mn 3d": 53, "O 2p": 42, "Si 3p": 1, "the rest": 4}, "shares_within_0.3_eV_of_the_conduction_band_bottom_percent": {"Mn 3d": 55, "O 2p": 36, "Si 3p": 2, "the rest": 7}, "shares_of_the_highest_filled_state_percent": {"Mn 3d": 53, "O 2p": 42, "Si 3p": 1, "the rest": 4}, "shares_of_the_lowest_empty_state_percent": {"Mn 3d": 56, "O 2p": 34, "Si 3p": 2, "the rest": 8}}, "ground_state": {"method": "r²SCAN+U", "program": "our DFT code", "energy_above_hull_meV_per_atom": 60, "magnetic_order": "antiferromagnetic"}, "notes_on_the_results": {"notes": ["The remaining notes are on the crystal's structure and ground state.", "The electrons with a U may settle in several states, and this is the lowest that a search found in this cell."]}, "run_times": {"this_property": ["Our DFT code, r²SCAN+U single point with density of states (92 atoms, 48 k-points, 224-point k-mesh for the density of states, spin-polarised): 38 min on 32 vCPUs (Intel Xeon)."]}}